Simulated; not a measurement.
{"material": "amorphous Sn₅₃In₃₅Zn₁₂ oxide", "nominal_atomic_percent": {"In": 12.94, "O": 63.03, "Sn": 19.59, "Zn": 4.44}, "how_its_cells_were_made": "The learned potential PET-MAD-S 1.6 cooled 6 melts of about 100 atoms (starting temperature 3400 to 4000 K) at 76 to 230 K/ps, with its pressure corrected to DFT's, to 45% of their starting temperature, and then to 300 K in a few ps. VASP, in r²SCAN+rVV10 without spin, then relaxed each glass's atoms and volume at 0 K. Springs kept the hot anions from pairing. So fast a quench leaves more disorder than a real glass has, and the composition may really crystallise or unmix.", "cell": "Number 3 of 6. One cell's values scatter about the glass's.", "atoms_in_the_cell": {"In": 12, "O": 62, "Sn": 20, "Zn": 4}, "structure": {"method": "A learned potential's quench, last relaxed in r²SCAN+rVV10 by our DFT code.", "cubic_cell_side_angstrom": 10.759, "positions_angstrom": {"In": [[1.0, 5.62, 5.87], [1.54, 5.97, 10.04], [9.63, 3.31, 3.0], [4.1, 0.13, 6.37], [3.84, 5.42, 7.77], [10.57, 10.61, 7.97], [6.5, 8.17, 2.35], [9.57, 0.87, 5.12], [1.31, 1.34, 1.68], [6.81, 5.5, 9.16], [4.95, 5.05, 2.69], [5.67, 0.16, 0.11]], "O": [[5.14, 0.29, 4.5], [9.76, 8.84, 8.81], [4.05, 3.66, 6.72], [0.9, 6.79, 8.19], [7.96, 7.88, 7.0], [2.41, 4.01, 8.81], [2.53, 7.52, 0.87], [10.54, 0.73, 3.06], [2.84, 6.51, 6.3], [9.37, 0.89, 9.5], [3.05, 1.22, 2.82], [8.5, 5.53, 4.93], [0.47, 2.0, 7.76], [6.6, 1.81, 9.95], [5.95, 10.7, 7.38], [4.88, 3.09, 3.97], [2.53, 4.75, 0.67], [8.71, 0.29, 6.93], [4.31, 9.65, 9.64], [8.0, 0.48, 3.8], [4.86, 9.46, 1.4], [9.5, 5.28, 2.31], [1.56, 3.69, 5.62], [7.8, 7.79, 3.95], [2.05, 10.27, 0.82], [10.61, 7.59, 5.77], [6.92, 5.18, 7.02], [10.0, 5.17, 7.06], [2.72, 1.46, 5.53], [1.04, 3.16, 2.76], [7.51, 9.82, 1.21], [4.87, 8.45, 3.77], [7.29, 9.91, 9.41], [3.33, 1.15, 8.08], [0.31, 10.47, 5.86], [10.11, 9.78, 0.8], [8.18, 7.37, 1.05], [6.02, 7.5, 9.52], [10.51, 8.53, 3.19], [3.09, 4.81, 3.51], [1.19, 1.78, 10.4], [3.32, 6.97, 9.14], [10.56, 4.44, 10.27], [2.17, 9.22, 3.23], [8.67, 6.53, 9.34], [2.82, 9.13, 5.99], [6.23, 1.25, 1.89], [5.17, 3.74, 1.1], [6.99, 2.65, 5.74], [0.71, 6.07, 3.82], [7.43, 3.39, 2.94], [7.7, 4.5, 0.02], [1.58, 9.75, 8.64], [5.4, 7.68, 6.63], [5.54, 5.79, 4.6], [9.68, 2.92, 5.04], [5.01, 4.58, 9.27], [9.02, 2.13, 1.2], [8.53, 3.02, 8.18], [5.32, 6.7, 1.37], [3.88, 1.54, 10.73], [0.06, 7.06, 0.45]], "Sn": [[1.06, 8.99, 4.86], [3.74, 3.51, 10.43], [8.67, 8.8, 10.49], [4.3, 7.84, 10.73], [8.53, 3.95, 6.35], [9.75, 7.13, 7.72], [6.42, 1.79, 3.9], [7.63, 1.11, 8.36], [2.64, 0.24, 9.75], [9.59, 6.78, 3.72], [8.92, 0.24, 2.0], [9.25, 5.74, 0.39], [6.98, 6.77, 5.58], [2.81, 2.89, 4.1], [3.97, 10.16, 3.1], [6.33, 8.81, 8.0], [2.31, 2.65, 7.18], [10.33, 2.65, 9.44], [0.99, 8.65, 1.47], [7.01, 2.89, 0.97]], "Zn": [[5.54, 4.02, 5.65], [4.03, 7.47, 5.14], [2.32, 8.14, 7.77], [1.59, 5.09, 2.37]]}}, "density": {"method": "The volume that VASP's r²SCAN+rVV10 gave after the learned potential's quench.", "known_error": "It was 4% from the measured density (root mean square) in 45 oxide glasses and dense films.", "g_per_cm3": 6.67}, "thermal_conductivity": {"method": "Calculated by the harmonic theory of Allen and Feldman, in r²SCAN+rVV10 without spin, by our plane-wave PAW DFT code. That relaxed the cell's atoms again at its volume, to 0.003 eV/Å, and found its force constants by perturbation theory, at 500 eV and Γ. They were interpolated to 4×4×4 wavevectors, with the long-ranged forces of the Born charges. A mode's diffusivity sums its couplings to the others by the heat flux, and we gave that sum's delta function a Gaussian's standard deviation of 1.1 meV, which is four spacings of the lower half of the modes. The modes have Bose–Einstein statistics, and the structure is frozen at every temperature. Anharmonicity, the long free paths of sound waves, any electrons' heat and a film's interfaces are left out.", "known_error": "It usually reads low, and it failed its check on films. For about 55 bulk oxide glasses at room temperature, it gave a median 0.8 of the measured value, and 0.65 to 1.1 for eight in ten. About a quarter of those were measured as diffusivities, which we multiplied by our own heat capacities. For 19 oxide and nitride films the median was 0.8 too, but that range was 0.5 to 1.6, and it predicted the changes between one laboratory's films no better than assuming none. In–Zn and In–Ga–Zn oxides read 0.45 to 0.75, and no oxide of Hf or Zr could be checked. Other temperatures are nearly unchecked, and the cold values can be much lower still, as Si₃N₄'s was at 100 K.", "at_300_k_w_per_m_k": 0.825, "along_x_y_and_z_at_300_k_w_per_m_k": [0.853, 0.774, 0.847], "by_temperature_w_per_m_k": {"100 K": 0.445, "150 K": 0.592, "200 K": 0.697, "250 K": 0.772, "300 K": 0.825, "400 K": 0.89, "500 K": 0.925, "600 K": 0.947}}, "dielectric_response": {"method": "Perturbation theory in r²SCAN+rVV10 by our DFT code, on a shifted 2×2×2 mesh, with the ions' part from the harmonic modes at Γ. One soft mode can dominate that part in a cell.", "known_error": "These weren't themselves checked against measurements. In 356 oxide cells both constants were a median 2% above those of a method in VASP, whose static constant erred by about 25% against measured oxides. That one was 1.6 to 1.8 times too high for five of nine films with much La or Zr, and only 0.4 to 0.6 of the four highest measured constants, those of Nb₂O₅, SrTa₂O₆, LaLuO₃ and a bismuth borate.", "electronic_dielectric_constant": 4.4, "static_dielectric_constant": 15.0, "mean_born_charges_e": {"In": 3.32, "O": -2.1, "Sn": 4.09, "Zn": 2.2}}, "notes_on_the_results": {"remarks": ["1 of the 6 melts showed Bragg peaks at first, and ended amorphous only when cooled again, faster."]}, "run_times": ["r²SCAN+rVV10 relaxation, perturbation theory with a field and Allen–Feldman sums in our DFT code (98 atoms): 721 s on 16 vCPUs (AMD EPYC)."]}